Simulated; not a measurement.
{"formula": "Hf2N2S", "space_group": "P-3m1", "property": "electric field gradients and quadrupole couplings", "method": {"name": "r²SCAN", "program": "dft", "known_error": "In our tests on 74 crystals, 83 quadrupole couplings of various elements lay typically 10% from the measured ones, and within 25% four times in five, though small ones can be far off."}, "notes": ["The gradients are for atoms at rest. Vzz is the tensor's principal value of largest size. A coupling is the size of eQVzz/h, for the isotope's tabulated quadrupole moment Q (Stone, IAEA, INDC(NDS)-0833, 2021).", "Spin–orbit coupling is left out, which can move the gradients at and beside Hf. In our tests it moved some heavy elements' by next to nothing, and Bi's in Bi₂Se₃ by over half.", "The remaining notes are on the crystal's structure and ground state.", "A real form can lie above another if it is made at high pressure or temperature. DFT can also misrank two forms, as r²SCAN puts rutile above anatase, and hcp Co above bcc.", "The gap in r²SCAN is typically 20 to 30% too narrow, by our tests."], "caution": "The crystal's structure or ground state is in some doubt; see the notes after the results.", "structure": {"cell": {"a": 3.579, "c": 6.418}, "sites": [["Hf", "2d", "1/3", "2/3", 0.2966], ["N", "2d", "1/3", "2/3", 0.6342], ["S", "1a", 0, 0, 0]], "relaxed_in": "r²SCAN", "starting_structure": "a calculated one from the Materials Project"}, "values": {"sites": {"Hf": {"Vzz_1e21_V_per_m2": 13.5, "asymmetry": 0.0, "isotope": "177Hf", "quadrupole_coupling_size_MHz": 1096, "highest_NQR_line_MHz": 235}, "N": {"Vzz_1e21_V_per_m2": -0.67, "asymmetry": 0.0, "Vzz_axis": "along c (towards a neighbouring Hf)", "isotope": "14N", "quadrupole_coupling_size_MHz": 0.331, "highest_NQR_line_MHz": 0.248}, "S": {"Vzz_1e21_V_per_m2": 2.65, "asymmetry": 0.0, "isotope": "33S", "quadrupole_coupling_size_MHz": 4.45, "highest_NQR_line_MHz": 2.23}}}, "ground_state": {"method": "r²SCAN", "program": "dft", "energy_above_hull_meV_per_atom": 15, "magnetic_order": "none"}, "notes_on_the_results": {"notes": ["By Löwdin's projections, N's p orbital along the axis of Vzz holds 1.43 electrons, and the two across it 1.42 each on average. These counts move charge from anions to cations, so they compare only between sites with like neighbours, and to about 0.03 electron. In our tests an imbalance of under 0.2 electron followed the gradient poorly.", "The remaining notes are on the crystal's structure and ground state.", "The crystal lies 15 meV per atom above another structure of this formula, one built by analogy with a form of Zr₂N₂S, in space group P6_3/mmc."]}, "run_times": {"this_property": ["r²SCAN single point with electric field gradients (5 atoms, 648 k-points): 7 s on 4 vCPUs (AMD EPYC).", "r²SCAN single point (5 atoms, 648 k-points): 7 s on 4 vCPUs (AMD EPYC).", "Together these used 56 vCPU-seconds."]}}